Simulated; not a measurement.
{"step": "Ti(CH3CH(CH3)O)4(NH)* → Ti(CH3CH(CH3)O)3(NH)* + CH3CH(CH3)O*", "face": "TiN(100)", "about": "Part of a network of reactions for the thermal atomic layer deposition of TiN on itself. The slab was cut from the crystal at rev-vdW-DF2's lattice (a = 4.230 Å), and is 6.4 Å thick, with its lowest 50% of atoms held and N and Ti outermost. In rev-vdW-DF2 it had the lowest surface energy of 6 endings with the film's own formula, of 6 low-index faces that aren't polar, each in its smallest cell. In rev-vdW-DF2's tests of this slab with Cl, CO and an adatom, a finer k-mesh than the energies' moved an energy of adsorption by up to 0.03 eV (1.4%), a wider cell (where the site was the same) by 0.010 eV (0.5%), and more held layers by 0.12 eV (6.2%), where the percentages are of those energies' mean size. Its low work function can bring the program's warning of density in the vacuum, but 7.5 Å more vacuum moved the energies of NH₃, NH₂ and Br by under 0.001 eV (0.1% of their binding). Vibrations are taken on a rigid slab, so by the reduced mass the stretch of a bond to one of its N, other than H's, can be a quarter or more too low.", "method": "Plane-wave PAW DFT in our DFT code. rev-vdW-DF2 made the structures and vibrations, from starts that learned potentials proposed, and r²SCAN+rVV10, optB88-vdW and RPBE are single points on those structures. optB88-vdW is close kin to rev-vdW-DF2, so their agreement shows little, and RPBE has no dispersion, so it binds large fragments too weakly. A star marks what is adsorbed. Each fragment is alone in its cell on a clean face, where a film that grows is crowded and rough. Energies are electronic, with no zero-point energy unless they say so. The slab is Ti60N60, with its lowest 60 atoms held, in a cell of 1.34 nm² by 27.5 Å, with a dipole correction. Its k-mesh is 2×2 shifted for structures and 2×2 shifted for energies, which are extrapolated from a Gaussian smearing of 0.2 eV. Each energy had a search for lower electronic states. rev-vdW-DF2's also tested for a magnet, and the other methods have spin only where it found one. Wavenumbers are with the slab held still, so by the reduced mass the stretch of a bond to one of its atoms is too low, by up to about half where that atom is much the lighter. Reactants and products are each at their lowest found, and apart, from runs that aren't among those timed here. Atoms count as bonded within 1.22 times the sum of their covalent radii plus 0.1 Å, and hollows of different stacking aren't told apart.", "search": "The learned potential PET-MAD began 18 scans and 40 guesses with the bonds half made, and refined the lowest, which it also tried at 24 other places. Another learned potential climbed from 32 copies of the lowest tops. DFT tried 3 of the lowest paths, and a lower one may exist. Moves between sites and conformers are taken to be faster than the step. One calculator jumped between all these structures, which is the likely cause of any warning on its trajectory's energy.", "known_errors": ["Against 15 barriers of small molecules on Ru, Rh, Ir and NiAl, derived from measurements (three are those of functionals that match molecular beams, one of them RPBE), the mean absolute error was 0.41 eV (46% of the mean size) in rev-vdW-DF2, 0.50 (55%) in r²SCAN+rVV10, 0.35 (39%) in optB88-vdW and 0.16 (18%) in RPBE. On average rev-vdW-DF2 put the 7 from the gas 0.56 eV (77%) too low, the 5 splittings on the surface 0.29 eV (31%) too low and the 3 recombinations 0.28 eV (22%) too high. In rev-vdW-DF2, 29 differences between them of over 0.2 eV (0.87 on average) were 58% off, and 86% had the right sign. So rev-vdW-DF2 missed our pass mark (0.2 eV and 25%, with differences under 50% off and 85% right in sign). RPBE met it. Trends between faces are barely tested. No measured case had a halogen, a precursor or a large ligand, or was on Mo or a silicide.", "In all 26 whole reactions that were checked against tabulated enthalpies (of metal halides, carbonyls and RuO₄), all four methods put the way from the gaseous precursor to the film too far uphill, by a mean 1.6 to 1.9 eV a molecule (47% to 57% of the mean size). Their spread doesn't show this error, and how it's shared among the steps is unknown.", "A random 162 steps were searched again on PET-MAD alone, about three times as hard and from another seed. In rev-vdW-DF2 its top was over 0.1 eV lower (about 14% of a typical barrier) in 24, and that much higher in 11. Only 10 of the lower ones were converged saddles that lead to the products, and those were at most 0.5 eV lower.", "As a test of the program alone, VASP made r²SCAN+rVV10 single points on the same structures for 1099 steps of smaller fragments without spin. Its barriers differed from our DFT code's by a mean 0.004 eV (0.6% of their mean size), and by at most 0.03."], "outcome": "The top is a saddle that was converged on DFT's forces, with a negative curvature along its mode. DFT relaxations from its two sides gave the structures before and after it. Those could stop at 0.05 eV/Å, so either may be a shelf and no true minimum.", "top_above_the_reactants_eV": {"rev-vdW-DF2": 0.99, "r²SCAN+rVV10": 1.09, "optB88-vdW": 1.0, "RPBE": 0.83, "range": "0.26 eV, 27% of their mean size (0.10 eV without RPBE)"}, "reaction_energy_eV": {"rev-vdW-DF2": 0.04, "r²SCAN+rVV10": 0.05, "optB88-vdW": 0.06, "RPBE": -0.2, "range": "0.26 eV, of values near zero (0.02 eV without RPBE)", "signs": "differ, but only by RPBE's"}, "rates": {"about": "By transition-state theory, at kT/h over the highest in free energy of the top and the two sides, with no tunnelling, diffusion or count of equivalent paths. Where two fragments meet, a constant is per site, and is to be multiplied by both coverages. The adsorbate's atoms vibrate harmonically on a rigid slab, with imaginary modes and those under 50 cm⁻¹ raised to that, which understates the entropy of what is loosely bound.", "°C": [200, 300, 400], "forward": {"rev-vdW-DF2_zero_point_change_to_the_top_eV": -0.02, "rev-vdW-DF2_prefactor_over_the_top_at_300_°C_per_s": "6.4e+12", "log10_rate_constant_per_s": {"rev-vdW-DF2": [2.4, 4.2, 5.5], "r²SCAN+rVV10": [1.4, 3.4, 4.8], "optB88-vdW": [2.3, 4.2, 5.5], "RPBE": [4.1, 5.6, 6.7], "range": [2.7, 2.2, 1.9], "range_without_RPBE": [1.0, 0.8, 0.7]}}, "backward": {"rev-vdW-DF2_zero_point_change_to_the_top_eV": 0.02, "rev-vdW-DF2_prefactor_over_the_top_at_300_°C_per_s": "1.8e+12", "log10_rate_constant_per_s": {"rev-vdW-DF2": [1.9, 3.7, 5.0], "r²SCAN+rVV10": [0.9, 2.9, 4.3], "optB88-vdW": [2.0, 3.8, 5.1], "RPBE": [1.1, 3.0, 4.4], "range": [1.1, 0.9, 0.8], "range_without_RPBE": [1.1, 0.9, 0.8]}}}, "in_rev-vdW-DF2": {"apart": {"Ti(CH3CH(CH3)O)4(NH)*": "Ti to 1 N and 4 Ti; O to 1 Ti (×3); N to 1 Ti", "Ti(CH3CH(CH3)O)3(NH)*": "Ti to 1 N and 4 Ti; O to 1 Ti (×3); N to 1 Ti", "CH3CH(CH3)O*": "O to 1 Ti"}, "along_the_path": {"before": {"eV_against_the_top_on_the_structures_mesh": -1.0, "parting_Ti1–O34_Å": 2.2, "bonded": "Ti to 1 N and 4 Ti; O to 1 Ti (×3); N to 1 Ti"}, "top": {"eV_against_the_top_on_the_structures_mesh": 0.0, "parting_Ti1–O34_Å": 3.58, "bonded": "Ti to 1 N and 4 Ti; O to 1 Ti (×2); O to 2 Ti; N to 1 Ti"}, "after": {"eV_against_the_top_on_the_structures_mesh": -0.73, "parting_Ti1–O34_Å": 5.09, "bonded": "Ti to 1 N and 4 Ti; O to 1 Ti (×3); N to 1 Ti"}}, "at_the_top": {"bonds_to_the_slab_Å": {"Ti1–N(s)": [2.11], "Ti1–Ti(s)": [2.88, 3.1, 3.13, 3.34], "O12–Ti(s)": [2.06], "O23–Ti(s)": [2.03], "O34–Ti(s)": [2.21, 2.3], "N46–Ti(s)": [2.0]}, "own_bonds_Å": {"C2–C6": 1.53, "C6–C8": 1.53, "Ti1–O12": 2.06, "C6–O12": 1.43, "C13–C17": 1.53, "C17–C19": 1.53, "Ti1–O23": 2.03, "C17–O23": 1.43, "C24–C28": 1.53, "C28–C30": 1.53, "C28–O34": 1.42, "C35–C39": 1.53, "C39–C41": 1.53, "Ti1–O45": 1.84, "C39–O45": 1.41, "Ti1–N46": 1.84}, "bader_charge_e": -1.51, "bader_charges_e": {"Ti1": 2.02, "C2": 0.01, "C6": 0.53, "C8": 0.01, "O12": -1.17, "C13": 0.02, "C17": 0.52, "C19": -0.02, "O23": -1.16, "C24": 0.01, "C28": 0.55, "C30": -0.01, "O34": -1.14, "C35": 0.02, "C39": 0.57, "C41": 0.02, "O45": -1.12, "N46": -1.26}, "work_function_eV": {"clean": 3.18, "with_it": 2.98}, "d_band_centre_of_the_bonded_atoms_when_clean_eV": 0.79, "largest_move_of_a_slab_atom_Å": 0.23, "wavenumbers_cm-1": "6i 42 48 49 60 63 67 74 92 92 98 111 116 135 144 150 160 174 177 185 196 227 233 238 241 242 245 269 277 282 283 302 308 323 343 369 373 377 387 407 411 432 436 450 456 471 486 533 541 555 629 694 799 811 816 834 884 888 891 894 898 900 904 909 926 931 933 994 1093 1096 1102 1102 1106 1110 1114 1130 1133 1143 1147 1150 1301 1303 1309 1310 1314 1315 1319 1321 1323 1325 1327 1333 1336 1339 1346 1357 1415 1418 1422 1424 1427 1430 1431 1432 1437 1438 1440 1440 1449 1453 1455 1475 2817 2828 2879 2883 2887 2906 2910 2917 2933 2938 2952 2954 2960 2966 2970 2977 2984 2987 2987 2993 2996 3001 3004 3007 3011 3012 3014 3014 3414", "structure_Å": "Ti1 0.00 0.00 2.24; C2 -2.73 3.14 3.22; H3 -3.36 3.37 4.10; H4 -3.27 3.50 2.33; H5 -1.79 3.70 3.32; C6 -2.47 1.64 3.13; H7 -1.99 1.33 4.07; C8 -3.76 0.83 2.99; H9 -4.42 1.27 2.22; H10 -3.52 -0.22 2.74; H11 -4.33 0.85 3.93; O12 -1.54 1.35 2.08; C13 2.89 -2.54 3.29; H14 3.50 -2.78 4.18; H15 1.88 -2.96 3.43; H16 3.37 -3.02 2.42; C17 2.81 -1.03 3.09; H18 2.38 -0.58 4.00; C19 4.18 -0.38 2.85; H20 4.76 -0.35 3.79; H21 4.78 -0.96 2.14; H22 4.03 0.66 2.50; O23 1.89 -0.71 2.04; C24 3.75 3.76 3.39; H25 4.58 3.04 3.42; H26 3.66 4.22 4.39; H27 4.01 4.55 2.67; C28 2.45 3.07 2.98; H29 2.20 2.31 3.75; C30 1.27 4.06 2.95; H31 0.37 3.56 2.56; H32 1.51 4.94 2.33; H33 1.05 4.42 3.97; O34 2.63 2.37 1.76; C35 1.26 0.43 6.23; H36 1.90 1.25 5.87; H37 1.04 0.60 7.29; H38 1.81 -0.52 6.13; C39 -0.05 0.38 5.43; H40 -0.60 1.33 5.63; C41 -0.92 -0.80 5.85; H42 -1.17 -0.74 6.92; H43 -1.86 -0.81 5.27; H44 -0.39 -1.74 5.66; O45 0.21 0.31 4.05; N46 -0.97 -1.56 2.07; H47 -1.30 -2.24 2.75; Ti(s) 1.98 -0.87 0.01; Ti(s) -1.01 -1.60 0.07; Ti(s) -1.74 1.39 0.03; Ti(s) 1.29 2.12 0.01; N(s) 0.13 0.26 0.15; Ti(s) 4.04 2.79 -0.02"}}, "notes": ["Whatever has over nine atoms other than H is in a wider cell than the rest. Each energy is taken against its own cell's clean slab."], "run_times": ["a search for a fragment's poses with the learned potential PET-MAD (167 atoms): 3,079 s on 16 vCPUs (Intel Xeon).", "a search for a step's saddles with the learned potential PET-MAD (167 atoms): 2,731 s on 16 vCPUs (AMD EPYC).", "rev-vdW-DF2 search for a saddle and its ends in our DFT code, with the learned potential PET-MAD choosing the steps (167 atoms): 2,576 s on 16 vCPUs (Intel Xeon).", "rev-vdW-DF2 relaxation of a slab in our DFT code (120 atoms): 53 s on 16 vCPUs (AMD EPYC).", "rev-vdW-DF2 single point on a slab in our DFT code, with a search for lower electronic states, 3 runs (120 to 167 atoms): 42 to 694 s each on 16 vCPUs (AMD EPYC).", "r²SCAN+rVV10 single point on a slab in our DFT code, with a search for lower electronic states, 2 runs (120 to 167 atoms): 413 to 512 s each on 16 vCPUs (Intel Xeon).", "optB88-vdW single point on a slab in our DFT code, with a search for lower electronic states, 2 runs (120 to 167 atoms): 58 to 59 s each on 16 vCPUs (AMD EPYC).", "RPBE single point on a slab in our DFT code, with a search for lower electronic states, 2 runs (120 to 167 atoms): 42 to 54 s each on 16 vCPUs (AMD EPYC).", "searches for saddles and their ends with a learned potential, and not DFT (167 atoms): 48 s on one shared H100.", "rev-vdW-DF2 force constants of an adsorbate by finite differences in our DFT code, 8 runs (167 atoms): 957 to 3,698 s each on 16 vCPUs (AMD EPYC, Intel Xeon)."]}